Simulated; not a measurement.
{"formula": "Er2ReC2", "space_group": "Pnma", "property": "orbital make-up of the electronic states", "method": {"name": "r²SCAN, with Löwdin's projections of the states", "program": "our DFT code", "known_error": "In our tests on 61 crystals, our DFT code and VASP agreed within 0.05 eV on a centre and 1 point on a share nine times in ten, but another choice of orbitals often changes a share by 10 to 60% of itself, and typically moves a centre by 0.1 eV, or by 0.3 for an early metal's d and 0.7 for a metal's p."}, "notes": ["Our DFT code projects the states on free atoms' orbitals, made orthogonal by Löwdin's method, and our own script averages over energy, so counts and shares are approximate.", "A shell's centre is the mean energy of the middle 80% of its filled states, over all its element's atoms, and its marks are the means around their 10% and 90% points. Its count includes its share of the bonds, so a formally empty shell has one too.", "Energies are from the Fermi level, and states are counted down to −12 eV, or −17 for Er 5d and C 2p. A shell may have gaps between its marks, so its centre is a mean and needn't be a level. Weight in a distant band can pull a mark far out, and the centre too.", "Densities of states are of both spins, and are converged to about 5%, except beside narrow peaks and in dips. Those at the Fermi level are averaged over about 0.1 eV, so beside a steep edge they take in its tail.", "The rest of the states lies in shells that aren't named, such as most elements' outer s, or in no orbital, as between the atoms. Most metals' empty p shells aren't projected on, so their neighbours' counts and shares take in part of that weight.", "The d shell of Er is wide enough to take in part of the neighbours' states, so its weight in the filled states and at the Fermi level can be too high.", "These states are calculated without spin–orbit coupling, which would split Re 5d.", "The remaining notes are on the crystal's structure and ground state.", "Er is calculated as trivalent, with its 4f electrons held in the core, so their moment and levels are left out. Its PAW file is pslibrary's, regenerated with an added f projector that was set by agreement with VASP.", "The ground state's values with spin–orbit coupling are our DFT code's without it, plus the changes that VASP finds in r²SCAN, since our DFT code can't add it with our PAW files that hold 4f electrons in the core."], "structure": {"cell": {"a": 6.504, "b": 5.042, "c": 9.755}, "sites": [["Er", "4c", 0.0343, 0.25, 0.2164], ["Er", "4c", 0.1783, 0.25, 0.5571], ["Re", "4c", 0.2189, 0.25, 0.8673], ["C", "4c", 0.3238, 0.25, 0.0505], ["C", "4c", 0.4511, 0.25, 0.7409]], "relaxed_in": "r²SCAN", "starting_structure": "a calculated one from the Materials Project"}, "values": {"filled_shells": {"Er 5d": {"electrons_per_atom": 2.0, "centre_eV": null, "lower_mark_eV": null, "upper_mark_eV": -0.5}, "Re 5d": {"electrons_per_atom": 5.6, "centre_eV": -3.3, "lower_mark_eV": null, "upper_mark_eV": -1.0}, "C 2p": {"electrons_per_atom": 3.3, "centre_eV": -3.48, "lower_mark_eV": -5.4, "upper_mark_eV": -1.6}}, "states_at_the_fermi_level_per_eV_per_atom": 0.36, "mean_states_per_eV_per_atom_in_ranges_from_the_fermi_level": {"−1.5 to 0 eV": 0.39, "−0.3 to 0 eV": 0.33, "0 to 0.3 eV": 0.24, "0 to 1.5 eV": 0.38}, "shares_at_the_fermi_level_percent": {"Er 5d": 46, "Re 5d": 25, "C 2p": 14, "the rest": 15}, "states_at_the_fermi_level_per_eV_per_atom_of_its_element": {"Er 5d": 0.41, "Re 5d": 0.44, "C 2p": 0.13}}, "ground_state": {"method": "r²SCAN", "program": "our DFT code", "energy_above_hull_meV_per_atom": 0, "magnetic_order_without_4f_moments": "none"}, "notes_on_the_results": {"notes": ["Part of Er 5d lies far down, among the s bands, which pull its lower mark down to −9.1 eV, and can pull its centre too, which comes out at −2.96 eV, so neither is given as a value.", "Part of Re 5d lies far down, among the s bands, which pull its lower mark down to −7.1 eV, so that isn't given as a value.", "Within 1.5 eV of the Fermi level the density of states, per eV and atom and averaged over about 0.1 eV, is highest (0.61) at −0.85 eV. It stays above half of that from −1.38 to −0.58 eV. Within 1.5 eV of the Fermi level it is lowest (0.16) at +0.35 eV."]}, "run_times": {"this_property": ["Our DFT code, r²SCAN single point with density of states (20 atoms, 168 k-points, 910-point k-mesh for the density of states): 57 s on 16 vCPUs (AMD EPYC)."]}}